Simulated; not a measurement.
{"formula": "Y4CON2", "space_group": "I4/mmm", "property": "band gap", "method": {"name": "HSE06, without phonons or spin–orbit coupling", "program": "dft", "known_error": "In our tests HSE06 closed several narrow gaps, of up to 0.3 eV, and an optical one of 0.75 eV. A zero can also be false where the real crystal has a lower symmetry."}, "notes": ["The calculation keeps the crystal's symmetry, so it could miss a gap that needs orbitals or charges to order, or atoms to pair."], "caution": "The crystal's structure or ground state is in some doubt; see the notes after the results.", "values": {"band_gap_eV": 0.0}, "structure": {"cell": {"a": 4.918, "c": 9.883}, "sites": [["Y", "4c", 0, 0.5, 0], ["Y", "4e", 0, 0, 0.2465], ["C", "2a", 0, 0, 0], ["O", "2b", 0, 0, 0.5], ["N", "4d", 0, 0.5, 0.25]], "relaxed_in": "r²SCAN", "starting_structure": "a calculated one from the Alexandria database"}, "ground_state": {"method": "r²SCAN", "program": "dft", "energy_above_hull_meV_per_atom": 0, "band_gap_eV": 0.0, "magnetic_order": "none"}, "notes_on_the_results": {"notes": ["The bands touch, cross or nearly do, so any gap is under 0.05 eV.", "The band edges aren't followed once the gap has closed, so how far the bands overlap or have crossed is unknown.", "The remaining notes are on the crystal's structure and ground state.", "The ground state's bands, in r²SCAN, touch or overlap only slightly, and that functional can close a real gap."]}, "run_times": {"this_property": ["HSE06 single point with band energies (8 atoms, 147 k-points, bands at 3 k-points): 19 s on 16 vCPUs (AMD EPYC)."]}}